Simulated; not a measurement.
{"formula": "CaSnO3", "space_group": "Cmcm", "property": "band gap under pressure", "method": {"name": "r²SCAN, from cells of slightly less and more volume with the shape and atoms relaxed, at 0 K", "program": "dft", "known_error": "In our tests of r²SCAN on nine mostly stiff crystals without moments, the gap's dE/d ln V was on average 1.0 eV from the measured one and its dE/dP 7 meV per GPa, though a soft crystal's error per GPa can be many times that."}, "notes": ["The slopes leave out spin–orbit coupling, which can change them.", "The remaining notes are on the crystal's structure and ground state.", "The gap in r²SCAN is typically 20 to 30% too narrow, by our tests."], "structure": {"cell": {"a": 3.124, "b": 10.351, "c": 7.534}, "sites": [["Ca", "4c", 0, 0.2571, 0.25], ["Sn", "4a", 0, 0, 0], ["O", "4c", 0, 0.9218, 0.25], ["O", "8f", 0, 0.3699, 0.5558]], "relaxed_in": "r²SCAN", "starting_structure": "a calculated one from the Open Quantum Materials Database"}, "values": {"gap_slope_with_pressure_meV_per_GPa": 53.0, "gap_slope_with_log_volume_eV": -7.85, "least_direct_gap_slope_with_log_volume_eV": -7.85, "hydrostatic_bulk_modulus_GPa": 148}, "measured": ["Measured on CaSnO3 (Pnma): bulk modulus 163 GPa.", "Measured on CaSnO3 (Pnma): bulk modulus 166 GPa (powder, ultrasonic interferometry).", "Measured on CaSnO3 (Pnma): bulk modulus 167.2 GPa (powder, ultrasonic interferometry)."], "ground_state": {"method": "r²SCAN", "program": "dft", "energy_above_hull_meV_per_atom": 33, "band_gap_eV": 3.33, "band_gap_with_spin_orbit_eV": 3.34, "magnetic_order": "none"}, "notes_on_the_results": {"notes": ["With 2% less and more volume (steps of 0.02 in ln V), and the shape and atoms relaxed, the pressure changes by +3.11 and −2.81 GPa, which is a bulk modulus of 148 GPa. Each 1% of volume changes a by 0.30%, b by 0.42% and c by 0.28%.", "The r²SCAN gap changes by +160 meV when squeezed and by −154 meV when stretched, so dE/d ln V is −7.85 eV and dE/dP is 53.0 meV per GPa.", "The gap stays direct, so the least direct gap has nearly the same slope.", "The remaining notes are on the crystal's structure and ground state.", "The crystal lies 33 meV per atom above another structure of this formula, a measured one (COD 9015404) in space group Pnma."]}, "run_times": {"this_property": ["r²SCAN relaxation in a fixed cell, 6 runs (10 atoms, 324 k-points): from 6 s (1 step) to 14 s (4 steps) on 16 vCPUs (AMD EPYC), summing to 58 s.", "r²SCAN single point with band energies, 3 runs (10 atoms, 96 k-points): from 12 s (bands at 52 k-points) to 14 s (bands at 62 k-points) on 4 vCPUs (AMD EPYC), summing to 39 s.", "Together these used 18 vCPU-minutes."]}}